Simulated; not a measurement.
{"formula": "Ba6HgTe3I2", "space_group": "C2/m", "property": "Bader charges", "method": {"name": "r²SCAN+rVV10, with Bader's analysis of the density", "program": "our DFT code", "known_error": "In our tests on over 100 crystals, our DFT code's and VASP's mean charges of an element differed by 0.01 e in the median, and by about 0.3 e at most, in perchlorates, where our DFT code's match a calculation with all the electrons."}, "notes": ["A Bader charge is not an oxidation state: in a salt it's usually smaller, and in an alloy it also counts how the atoms share the space.", "Our own script averages the atoms' charges, and gives any maximum of the density on a bond between two like atoms of a non-metal or metalloid to those atoms.", "Electrons between the atoms, as in an electride, count as an atom's unless the density has a maximum there.", "The values leave out spin–orbit coupling.", "The remaining notes are on the crystal's structure and ground state.", "r²SCAN+rVV10 can give a metal moments that are too large, or that the real one lacks, and can choose the wrong order."], "structure": {"cell": {"a": 8.608, "b": 14.882, "c": 8.543, "beta": 109.54}, "sites": [["Ba", "4i", 0.2327, 0, 0.7377], ["Ba", "8j", 0.2454, 0.1605, 0.2567], ["Hg", "2a", 0, 0, 0], ["Te", "2d", 0, 0.5, 0.5], ["Te", "4h", 0, 0.1737, 0.5], ["I", "4g", 0, 0.335, 0]], "relaxed_in": "r²SCAN+rVV10", "starting_structure": "a calculated one from the Alexandria database"}, "values": {"mean_charges_e": {"Ba": 1.32, "Hg": -1.65, "Te": -1.48, "I": -0.9}, "mean_basin_volumes_Å3": {"Ba": 30.9, "Hg": 57.7, "Te": 55.4, "I": 53.0}}, "ground_state": {"method": "r²SCAN+rVV10", "program": "our DFT code", "energy_above_hull_meV_per_atom": 23, "magnetic_order": "antiferromagnetic"}, "run_times": {"this_property": ["Our DFT code, r²SCAN+rVV10 single point with Bader charges (24 atoms, 96 k-points, spin-polarised): 8.6 min on 16 vCPUs (Intel Xeon)."]}}